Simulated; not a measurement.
{"formula": "Ba2AlSnS5", "space_group": "Cmc2_1", "property": "magnetic ground state among collinear orders", "method": {"name": "r²SCAN+rVV10", "program": "dft", "known_error": "On metals with no moment on V to Ni or in an f shell in our tests, it told rightly whether a magnet has a net moment or is an antiferromagnet in 4 of 7, gave moments to 7 of 18 that have no magnetic order, and made weak magnets' moments several times too large. Its competing phases and elements may have used any of our builds. Put on one zero, their energies agreed within 0.13 meV per atom in nine of ten, but about one magnetic run in fifty ended in another state."}, "notes": ["The moments are spins alone, and a site's is that within a sphere whose radius is about 0.4 of its atom's shortest bond.", "A label such as S1 counts that element's sites, in the structure's order."], "caution": "Some of these results are doubtful; see the notes after them.", "values": {"magnetic_order": "antiferromagnetic", "kind_of_order_is_decided_in_this_method": false, "net_moment_μB_per_formula_unit": 0.0, "site_moments_μB": {"Sn": [0.16, -0.16], "S1": [0.03, -0.03], "S2": [0.15, -0.15], "S3": [0.09, -0.09], "S4": [0.06, -0.06]}, "with_spin_orbit": {"sizes_of_spin_moments_μB": {"Sn": 0.16, "S": {"from": 0.0, "to": 0.15}}}, "without_it_on_the_same_k_points": {"sizes_of_spin_moments_μB": {"Sn": 0.16, "S": {"from": 0.0, "to": 0.15}}}, "list_of_orders": [{"order": "the ground state's order (spins opposed in all of the Sn–Sn pairs at 6.89 Å)", "energy_meV_per_magnetic_atom": -4.1}, {"order": "parallel spins (0.1 μB on Sn)", "energy_meV_per_magnetic_atom": 0}, {"order": "no moments", "energy_meV_per_magnetic_atom": 0.8}]}, "structure": {"cell": {"a": 4.007, "b": 17.996, "c": 12.853}, "sites": [["Ba", "4a", 0, 0.1134, 0], ["Ba", "4a", 0, 0.1308, 0.363], ["Al", "4a", 0, 0.4434, 0.2538], ["Sn", "4a", 0, 0.2097, 0.6547], ["S", "4a", 0, 0.0376, 0.6622], ["S", "4a", 0, 0.289, 0.0177], ["S", "4a", 0, 0.3208, 0.3032], ["S", "4a", 0, 0.3478, 0.6791], ["S", "4a", 0, 0.4971, 0.9045]], "relaxed_in": "r²SCAN+rVV10", "starting_structure": "a calculated one from the Alexandria database"}, "ground_state": {"method": "r²SCAN+rVV10", "program": "dft", "energy_above_hull_meV_per_atom": 75}, "notes_on_the_results": {"notes": ["The values with spin–orbit coupling rest on a further run, with no atom moved and the spins started along c. All the others leave it out. A first run with the coupling lost most or all of the spin moments, or their order, so the values with it are from a repeat, which started from larger moments and ended lower in energy.", "By their coarse meshes of k-points, the list's energies can be several meV off.", "The magnetic order is undecided, since the lowest states are too close to rank with confidence. One of them has a net moment of 0.5 μB per formula unit, and the values are for another. Spins are parallel out to 3.71 Å, and opposed in all of the S2–S3 pairs at 3.94 Å and in none of the S2–S2 pairs at 4.01 Å. The spins form (010) layers 2.0 to 7.0 Å apart, two up and two down. Only some starts reach its moments, and DFT often gives such a metal moments that the real one lacks, so this one's may not be real.", "This is the lowest state found from eight collinear starts. The list's distances and energies, per magnetic atom, are from rougher runs with fewer k-points, on the structure relaxed from parallel spins. With the full k-points, and relaxed only where that promised a gain, this state lies 4.0 meV per magnetic atom below parallel spins. Relaxing this order promised next to no gain, so its structure is the one to which the parallel start relaxed. The atoms that count as magnetic here are all of the Sn and 2/5 of the S.", "The ground state's bands, in r²SCAN+rVV10, touch or overlap only slightly, and that functional can close a real gap."]}}